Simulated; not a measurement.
{"material": "amorphous SiO₂/largely crystalline HfO₂ with an oxide layer of 50% La and 50% Sr", "family": "dipole layers between amorphous silica and largely crystalline hafnia", "design": {"dopant": "La", "codopant": "Sr", "share": 50}, "added_cations_1e14_per_cm2": {"La": 3.63, "Sr": 3.63}, "method": "Learned potentials made this structure. NEP89 quenched the two films, and PET-MAD relaxed them, and then, with every mass set to 25 u, melted the middle of the stack at 5000 K, held it at 3200 K for 4.5 ps, cooled it to 1400 K in 9 ps and then to 100 K, and relaxed it. r²SCAN at 500 eV (PAW, Γ point, dipole correction) then relaxed it for up to 12 steps, towards 0.12 eV/Å. Atoms tagged 0 stayed where the potentials put them, and those tagged 2 moved as one body. The undoped stacks' and crystalline oxides' values were calculated beforehand in the DFT code, with the same PAW files. A threshold shift is the vacuum step of a blank, which is the same stack with a layer of HfO₂, less this stack's.", "check_against_measurements": "This method missed its check: for six elements, differences between mean shifts were 0.32 V off, where 0.25 was allowed and predicting no change gives 0.44. That supports a large change's direction, and not its size. The other quantities are unchecked. Measured with Sr alone, in other stacks: the most negative of five caps of unknown dose (Kirsch et al., Applied Physics Letters, 2008), whose shifts were 0.25 to 0.6 V in size (Sivasubramani et al., VLSI Symposium 2007).", "limits": "There is no silicon channel, gate metal or fixed charge, and the layer was put at the interface by hand. The potentials have no explicit long-range electrostatics. PET-MAD's energies favour large dipoles more than r²SCAN's do, so it probably exaggerates differences between layers. The slab's free faces can set its gap. The melt's height is fixed by an assumed volume for each oxide, which the added thickness mostly repeats.", "note": "This is one small glass. Its step scatters from glass to glass by 0.6 to 1.2 V, depending on the layer, so only the mean of many is a prediction. A state's shares are as the DFT code divides it among the atoms, and another division would give other shares.", "zero_of_the_shifts": "The blank only adds HfO₂ to HfO₂, which should shift nothing, yet its vacuum step lies 0.26 ± 0.05 V from that of the stack with no layer, for an unknown cause. So the zero of these shifts is unsure by about that much, and those from the blank were mostly more negative than the measured ones.", "threshold_shift_of_all_cells_V": {"mean": -0.976, "standard_error": 0.083, "cells": 127, "mean_from_the_stack_with_no_layer": -0.716}, "r2SCAN": {"vacuum_step_hafnia_less_silica_eV": 0.86, "slab_gap_eV": 3.2, "highest_filled_state_shares": {"O": 0.96, "Si": 0.0, "Hf": 0.04, "Sr": 0.0, "La": 0.0}, "lowest_empty_state_shares": {"O": 0.65, "Si": 0.3, "Hf": 0.0, "Sr": 0.02, "La": 0.02}, "threshold_shift_V": -2.468, "largest_force_left_eV_per_angstrom": 0.076, "dopants": {"La": {"effective_coordination_number": 5.05, "oxygen_bond_angstrom": 2.439, "share_of_its_oxygens_on_Si": 0.36, "share_of_its_oxygens_on_Hf": 0.64}, "Sr": {"effective_coordination_number": 5.94, "oxygen_bond_angstrom": 2.571, "share_of_its_oxygens_on_Si": 0.5, "share_of_its_oxygens_on_Hf": 0.64}}, "Si_O_Si_bridges": 41, "oxygens_on_one_Si": 13, "O_O_bonds": 0}, "structure_from_the_learned_potentials": {"cell_angstrom": [10.5, 10.5, 29.0], "elements": "O O O Si O Si O Si O O O Si Si O Si O Si O O Si O O O Si Si O O O Si Si O Si O Si O Si O Si O Si O O Si O Si O O O O Si O O O O O O O O O O Si O Si O Si O O O O O Si O Hf Hf O Hf O O O O O O Hf O Hf Hf O Hf O Hf O O O O O Hf Hf Hf O O Hf O Hf O O O O Hf Hf O O O Hf O O O Hf O O Hf O O O Hf O O O O O O Hf O Hf O O O Hf O O Hf O O Hf O Sr O La O La O O Sr O O Sr O O O La O Sr La", "tags": "111010011010001111101001000000111001010101100100101101010011110010001110222112122122121111221112111212121121212122121122212221212111212212121221111111111111111111", "positions_angstrom": [[2.675, 5.783, 9.814], [4.483, 1.718, 13.571], [4.25, 0.119, 9.531], [3.048, 6.274, 8.339], [3.741, 8.881, 11.684], [3.704, 4.766, 5.874], [3.866, 1.414, 7.384], [4.536, 1.54, 11.993], [10.191, 8.329, 12.015], [5.513, 8.206, 5.259], [8.492, 6.472, 11.15], [8.765, 9.824, 6.192], [5.03, 0.634, 8.201], [2.208, 0.648, 5.435], [3.237, 9.995, 10.63], [5.64, 0.366, 11.609], [5.692, 7.466, 8.881], [8.084, 9.865, 11.402], [8.956, 1.81, 9.568], [8.962, 6.721, 6.383], [6.138, 8.412, 12.395], [8.94, 5.704, 7.663], [10.147, 10.12, 5.347], [2.518, 6.662, 13.891], [7.987, 1.631, 8.178], [7.657, 6.452, 5.412], [0.04, 3.918, 8.82], [5.44, 9.821, 7.31], [5.764, 9.775, 5.702], [8.961, 4.293, 8.459], [4.48, 2.842, 11.135], [6.526, 9.504, 11.218], [0.945, 1.286, 9.015], [3.611, 1.467, 5.784], [2.461, 5.691, 5.271], [4.608, 8.454, 13.054], [8.666, 0.412, 7.382], [1.162, 1.509, 12.115], [1.766, 6.825, 7.518], [0.804, 10.169, 8.96], [6.324, 6.992, 7.456], [5.991, 6.227, 9.905], [4.591, 2.429, 15.046], [6.371, 1.542, 8.251], [6.106, 6.777, 5.851], [0.7, 2.736, 11.102], [8.414, 3.063, 7.529], [5.112, 5.533, 5.448], [1.94, 9.451, 9.893], [1.471, 6.856, 5.909], [6.224, 8.801, 9.751], [9.956, 9.535, 9.589], [4.819, 0.511, 5.107], [1.955, 5.865, 12.627], [8.879, 8.308, 6.788], [5.741, 3.534, 15.132], [3.632, 4.993, 7.494], [3.628, 3.132, 5.461], [4.148, 6.897, 13.386], [7.97, 4.404, 9.722], [9.704, 9.589, 11.225], [1.277, 1.868, 13.625], [1.202, 9.896, 5.854], [1.726, 8.403, 5.374], [7.297, 5.506, 10.759], [1.096, 9.805, 7.458], [4.09, 7.516, 8.537], [7.354, 10.024, 5.375], [2.855, 0.83, 11.632], [6.446, 4.921, 11.97], [10.499, 2.44, 9.639], [10.402, 6.494, 5.641], [4.185, 9.448, 23.459], [9.441, 9.443, 23.471], [5.331, 0.695, 23.893], [10.144, 8.807, 19.491], [1.788, 4.478, 20.228], [0.405, 2.443, 22.074], [0.345, 1.157, 16.376], [5.657, 5.947, 22.074], [5.327, 4.198, 23.888], [1.692, 7.916, 20.105], [4.181, 5.944, 23.458], [8.187, 2.443, 21.888], [2.898, 9.392, 19.162], [1.522, 0.695, 22.356], [4.102, 3.446, 18.244], [3.455, 4.628, 16.772], [4.769, 1.23, 16.103], [7.966, 5.872, 19.787], [0.408, 9.445, 22.076], [8.182, 5.946, 21.887], [5.961, 10.112, 17.756], [9.779, 6.776, 19.562], [10.436, 8.465, 17.569], [1.517, 7.694, 22.352], [7.098, 4.389, 16.355], [4.795, 1.48, 18.16], [2.378, 5.946, 17.93], [2.891, 0.7, 23.831], [0.868, 1.518, 18.203], [0.084, 7.689, 23.886], [0.5, 5.086, 18.876], [5.327, 7.695, 23.889], [10.459, 5.769, 16.973], [2.689, 8.711, 17.163], [8.145, 0.695, 23.849], [1.289, 7.347, 16.382], [4.182, 2.444, 23.461], [7.477, 8.505, 15.989], [2.93, 5.941, 21.869], [1.017, 10.406, 19.588], [1.518, 4.193, 22.354], [2.936, 9.456, 21.871], [4.433, 0.158, 19.716], [5.662, 9.448, 22.079], [7.936, 2.516, 19.668], [6.722, 2.478, 18.033], [2.888, 4.196, 23.827], [9.439, 2.44, 23.471], [0.402, 5.942, 22.071], [6.809, 7.517, 20.282], [8.142, 7.696, 23.844], [6.773, 4.196, 22.37], [0.084, 4.192, 23.888], [4.548, 8.087, 19.082], [2.935, 2.443, 21.87], [6.923, 0.801, 20.267], [2.888, 7.697, 23.821], [8.605, 3.137, 16.031], [6.279, 9.445, 19.623], [6.782, 4.263, 20.26], [9.436, 5.941, 23.47], [9.428, 1.516, 18.822], [8.141, 4.194, 23.844], [8.191, 9.453, 21.888], [8.792, 7.175, 16.636], [0.088, 0.692, 23.891], [8.284, 9.258, 18.951], [6.777, 0.696, 22.373], [7.944, 5.795, 15.278], [5.661, 2.445, 22.08], [6.772, 7.696, 22.371], [9.271, 4.193, 19.469], [8.377, 7.376, 13.425], [2.793, 0.806, 17.902], [3.876, 5.783, 19.807], [0.111, 0.358, 11.73], [0.205, 3.445, 15.482], [10.114, 7.536, 15.182], [2.344, 5.756, 15.261], [2.448, 0.093, 15.364], [3.156, 3.136, 15.375], [2.069, 8.084, 14.507], [8.203, 0.437, 16.909], [7.563, 5.883, 17.819], [4.559, 9.301, 14.378], [5.067, 5.72, 16.708], [4.198, 5.082, 11.508], [1.088, 3.459, 17.667], [0.462, 6.426, 10.784], [5.209, 8.186, 16.532]]}, "structure_after_r2SCAN": {"cell_angstrom": [10.5, 10.5, 29.0], "elements": "O O O Si O Si O Si O O O Si Si O Si O Si O O Si O O O Si Si O O O Si Si O Si O Si O Si O Si O Si O O Si O Si O O O O Si O O O O O O O O O O Si O Si O Si O O O O O Si O Hf Hf O Hf O O O O O O Hf O Hf Hf O Hf O Hf O O O O O Hf Hf Hf O O Hf O Hf O O O O Hf Hf O O O Hf O O O Hf O O Hf O O O Hf O O O O O O Hf O Hf O O O Hf O O Hf O O Hf O Sr O La O La O O Sr O O Sr O O O La O Sr La", "tags": "111010011010001111101001000000111001010101100100101101010011110010001110222112122122121111221112111212121121212122121122212221212111212212121221111111111111111111", "positions_angstrom": [[2.659, 5.766, 9.794], [4.568, 1.681, 13.479], [4.256, 0.085, 9.507], [3.048, 6.274, 8.339], [3.776, 8.83, 11.642], [3.704, 4.766, 5.874], [3.866, 1.414, 7.384], [4.594, 1.48, 11.914], [10.23, 8.295, 11.984], [5.513, 8.206, 5.259], [8.479, 6.431, 11.179], [8.765, 9.824, 6.192], [5.03, 0.634, 8.201], [2.208, 0.648, 5.435], [3.257, 9.952, 10.614], [5.69, 0.305, 11.544], [5.695, 7.448, 8.888], [8.125, 9.842, 11.385], [8.962, 1.804, 9.56], [8.962, 6.721, 6.383], [6.186, 8.339, 12.322], [8.94, 5.704, 7.663], [10.147, 10.12, 5.347], [2.609, 6.571, 13.827], [7.987, 1.631, 8.178], [7.657, 6.452, 5.412], [0.04, 3.918, 8.82], [5.44, 9.821, 7.31], [5.764, 9.775, 5.702], [8.961, 4.293, 8.459], [4.526, 2.73, 10.985], [6.578, 9.452, 11.185], [0.944, 1.282, 8.982], [3.611, 1.467, 5.784], [2.461, 5.691, 5.271], [4.666, 8.371, 12.993], [8.666, 0.412, 7.382], [1.201, 1.48, 12.088], [1.766, 6.825, 7.518], [0.814, 10.164, 8.963], [6.324, 6.992, 7.456], [5.993, 6.208, 9.898], [4.725, 2.354, 14.971], [6.371, 1.542, 8.251], [6.106, 6.777, 5.851], [0.725, 2.709, 11.076], [8.414, 3.063, 7.529], [5.112, 5.533, 5.448], [1.955, 9.434, 9.87], [1.471, 6.856, 5.909], [6.27, 8.78, 9.703], [9.965, 9.528, 9.571], [4.819, 0.511, 5.107], [2.009, 5.781, 12.572], [8.879, 8.308, 6.788], [5.881, 3.448, 15.025], [3.632, 4.993, 7.494], [3.628, 3.132, 5.461], [4.22, 6.807, 13.28], [7.965, 4.396, 9.709], [9.737, 9.559, 11.212], [1.349, 1.873, 13.578], [1.202, 9.896, 5.854], [1.726, 8.403, 5.374], [7.287, 5.478, 10.765], [1.096, 9.805, 7.458], [4.09, 7.516, 8.537], [7.354, 10.024, 5.375], [2.88, 0.785, 11.6], [6.414, 4.832, 11.922], [10.506, 2.431, 9.627], [10.402, 6.494, 5.641], [4.396, 9.31, 23.36], [9.653, 9.306, 23.372], [5.543, 0.558, 23.794], [10.322, 8.693, 19.442], [1.991, 4.351, 20.13], [0.616, 2.306, 21.976], [0.518, 1.029, 16.305], [5.868, 5.809, 21.975], [5.539, 4.06, 23.79], [1.866, 7.799, 20.003], [4.392, 5.807, 23.36], [8.399, 2.306, 21.79], [3.079, 9.288, 19.087], [1.734, 0.558, 22.258], [4.281, 3.346, 18.145], [3.602, 4.522, 16.699], [4.929, 1.144, 16.004], [8.148, 5.734, 19.712], [0.619, 9.307, 21.977], [8.394, 5.809, 21.789], [6.14, 10.008, 17.652], [9.95, 6.662, 19.462], [10.637, 8.334, 17.519], [1.728, 7.556, 22.254], [7.244, 4.279, 16.279], [4.975, 1.365, 18.075], [2.541, 5.842, 17.841], [3.102, 0.562, 23.733], [1.04, 1.404, 18.119], [0.296, 7.552, 23.788], [0.687, 4.98, 18.819], [5.538, 7.558, 23.791], [10.617, 5.651, 16.904], [2.868, 8.606, 17.075], [8.357, 0.558, 23.751], [1.446, 7.248, 16.328], [4.393, 2.307, 23.362], [7.628, 8.332, 15.842], [3.142, 5.804, 21.771], [1.192, 10.294, 19.507], [1.73, 4.056, 22.255], [3.147, 9.318, 21.773], [4.627, 0.044, 19.623], [5.874, 9.31, 21.981], [8.122, 2.39, 19.583], [6.89, 2.369, 17.95], [3.099, 4.059, 23.729], [9.65, 2.303, 23.372], [0.614, 5.804, 21.972], [6.99, 7.376, 20.182], [8.353, 7.558, 23.746], [6.984, 4.058, 22.272], [0.296, 4.054, 23.79], [4.728, 7.976, 18.975], [3.146, 2.305, 21.772], [7.138, 0.657, 20.16], [3.1, 7.56, 23.723], [8.712, 2.982, 15.941], [6.479, 9.314, 19.524], [6.962, 4.133, 20.162], [9.648, 5.804, 23.371], [9.6, 1.4, 18.71], [8.352, 4.057, 23.746], [8.402, 9.315, 21.79], [8.96, 7.076, 16.634], [0.3, 0.555, 23.793], [8.46, 9.08, 18.782], [6.988, 0.559, 22.275], [8.166, 5.641, 15.222], [5.873, 2.308, 21.982], [6.983, 7.559, 22.272], [9.462, 4.069, 19.395], [8.445, 7.363, 13.503], [2.971, 0.697, 17.823], [4.102, 5.661, 19.715], [0.142, 0.337, 11.701], [0.318, 3.365, 15.443], [10.254, 7.431, 15.143], [2.49, 5.649, 15.174], [2.613, -0.005, 15.337], [3.286, 3.037, 15.307], [2.174, 7.997, 14.418], [8.351, 0.371, 16.798], [7.714, 5.753, 17.744], [4.654, 9.212, 14.315], [5.217, 5.617, 16.617], [4.184, 4.949, 11.464], [1.268, 3.348, 17.6], [0.456, 6.353, 10.822], [5.349, 8.066, 16.483]]}, "run_times": ["melt and quench of 2 cells with the learned potential PET-MAD, 64 runs (162 atoms): 2,197 to 5,242 s each on 4 vCPUs (AMD EPYC, Intel Xeon).", "r²SCAN relaxation, 128 runs (162 atoms): 117 to 1,333 s each on 16 vCPUs (AMD EPYC, Intel Xeon).", "HSE06 single point, 4 runs (162 atoms): 443 to 691 s each on 16 vCPUs (AMD EPYC)."]}